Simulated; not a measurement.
{"formula": "Fe3Co4Al", "space_group": "P4/mmm", "property": "vacancy", "of": {"defect": "Al vacancy", "ends_as": "Co on Al's site beside a vacancy of Co", "charge": 0}, "method": {"name": "r²SCAN supercell, relaxed in a fixed cell", "program": "dft", "known_error": "In 25 pure metals the vacancy's energy was 0.3 eV from the measured one on average and up to 1.1 eV off; no alloy or metallic compound was checked, and of magnetic compounds only two oxides, whose O vacancies were 0.3 and 0.9 eV too high."}, "notes": ["It is in a ferromagnetic supercell of 64 atoms that repeats every 9.8 Å.", "In the compound the chemical potential of Al is at most its element's, and wherever it is lower, the vacancy costs less by as much.", "The remaining notes are on the crystal's structure and ground state.", "r²SCAN can give a metal moments that are too large, or that the real one lacks, and can choose the wrong order."], "caution": "Some of these results are doubtful; see the notes after them.", "values": {"formation_energy_with_its_atom_put_in_its_element_eV": 3.36, "the_same_with_no_atom_moved_eV": 3.66, "element_as": "fcc Al (space group Fm-3m)", "change_of_net_moment_muB": 1.8}, "structure": {"cell": {"a": 4.013, "c": 5.683}, "sites": [["Fe", "1a", 0, 0, 0], ["Fe", "1b", 0, 0, 0.5], ["Fe", "1c", 0.5, 0.5, 0], ["Co", "4i", 0, 0.5, 0.2445], ["Al", "1d", 0.5, 0.5, 0.5]], "relaxed_in": "r²SCAN", "starting_structure": "a calculated one from the Alexandria database"}, "ground_state": {"method": "r²SCAN", "program": "dft", "energy_above_hull_meV_per_atom": 0, "magnetic_order": "ferromagnetic"}, "notes_on_the_results": {"notes": ["The energy with no atom moved is rough, since it adds the gain by relaxing as found on the relaxation's coarser k-points.", "Relaxing moves the nearest atoms: 8 Co by 0.02 to 2.39 Å inwards; 6 Fe by 0.01 Å inwards on average. One Co atom moves into the empty site and leaves its own, so the defect is an antisite beside a vacancy of Co. The distances that shorten by 0.4 Å or more, to under 3.6 Å, are 3 Co–Co from 2.86 to 2.42 Å, 3 Co–Co from 4.04 to 2.46 Å, 1 Co–Co from 4.95 to 2.52 Å and 3 Co–Fe from 4.72 to 2.90 Å.", "The final run's finer k-points raised the vacancy's energy by 0.09 eV, which is included. A learned potential (PET-OMat) gave DFT its first guess. It also pushed the atoms around this vacancy to look for other minima, and the lowest that it reached in that way led DFT to the form that counts. Such a search can miss a still lower one. Also relaxed: the same site from its first guess, 0.21 eV higher (its largest move is Co's 0.03 Å). That comparison is only on the relaxation's coarser k-points."]}, "run_times": {"this_property": ["The learned potential PET-OMat, relaxations of a supercell with a vacancy (63 atoms, 1 defect position): 34 s on 16 vCPUs (AMD EPYC).", "r²SCAN relaxation in a fixed cell, 3 runs (3×3×3 k-mesh, spin-polarised): from 48 s (63 atoms, 4 steps) to 9.3 min (63 atoms, 8 steps) on 16 vCPUs (Intel Xeon), summing to 14 min.", "r²SCAN single point, 2 runs (8 atoms, spin-polarised): 24 s (216 k-points) and 45 s (1,536 k-points) on 4 vCPUs.", "r²SCAN single point, 2 runs (63 atoms, spin-polarised): 3.5 min (3×3×3 k-mesh) and 14 min (192 k-points) on 16 vCPUs (Intel Xeon).", "Together these used 8.7 vCPU-hours.", "Its runs, timed or not, include those on the perfect crystal, but not any shared ones behind its element's energy."]}}